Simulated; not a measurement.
{"formula": "CuGe3As4", "space_group": "Pmn2_1", "property": "Bader charges", "method": {"name": "r²SCAN, with Bader's analysis of the density", "program": "our DFT code", "known_error": "In our tests on over 100 crystals, our DFT code's and VASP's mean charges of an element differed by 0.01 e in the median, and by about 0.3 e at most, in perchlorates, where our DFT code's match a calculation with all the electrons."}, "notes": ["A Bader charge is not an oxidation state: in a salt it's usually smaller, and in an alloy it also counts how the atoms share the space.", "Our own script averages the atoms' charges, and gives any maximum of the density on a bond between two like atoms of a non-metal or metalloid to those atoms.", "Electrons between the atoms, as in an electride, count as an atom's unless the density has a maximum there."], "structure": {"cell": {"a": 8.446, "b": 6.628, "c": 6.411}, "sites": [["Cu", "2a", 0, 0.1695, 0], ["Ge", "2a", 0, 0.8197, 0.4972], ["Ge", "4b", 0.2479, 0.3265, 0.4953], ["As", "2a", 0, 0.171, 0.368], ["As", "2a", 0, 0.8312, 0.8828], ["As", "4b", 0.2403, 0.3198, 0.8815]], "relaxed_in": "r²SCAN", "starting_structure": "a calculated one from the Alexandria database"}, "values": {"mean_charges_e": {"Cu": 0.23, "Ge": 0.45, "As": -0.4}, "mean_basin_volumes_Å3": {"Cu": 15.9, "Ge": 20.0, "As": 25.9}}, "ground_state": {"method": "r²SCAN", "program": "our DFT code", "energy_above_hull_meV_per_atom": 74, "magnetic_order": "none"}, "run_times": {"this_property": ["Our DFT code, r²SCAN single point with Bader charges (16 atoms, 240 k-points): 73 s on 16 vCPUs (Intel Xeon)."]}}